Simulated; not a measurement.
{"property": "adsorption energy", "adsorbate": "Ti(NMe2)4", "adsorbate_name": "tetrakis(dimethylamido)titanium", "adsorbate_formula": "C8H24N4Ti", "surface": "bare Cu(111)", "series": ["Adsorption of compounds of Ti on bare Cu(111), changing the ligands", "Adsorption of the compounds M(NMe2)4 on bare Cu(111), changing the central atom M", "Adsorption of Ti(NMe2)4 on the close-packed faces of bare metals, changing the metal", "Adsorption of Ti(NMe2)4 on the metals, nitrides and oxides that meet in selective deposition, changing the surface"], "definition": "The energy of the slab with one adsorbate, less those of the relaxed clean slab and the free adsorbate, so that a negative one means binding. It has no zero-point, thermal or spin–orbit term.", "method": "Plane-wave PAW DFT, with a dipole correction and Gaussian smearing of 0.2 eV, extrapolated to none. r²SCAN+rVV10 relaxed the slabs at a cutoff of 570 eV with a shifted 2×2 mesh, and their energies are single points with a shifted 3×3 mesh. rev-vdW-DF2 and vdW-DF2 each relaxed the lowest structure and its references again, with no search of its own (so a looser form may be lower in it) and with the slab scaled to its own lattice, at 510 eV (570 for vdW-DF2). The free adsorbate is in a box, at Γ with 0.01 eV of smearing, relaxed from a conformer that the learned potential OrbMol chose. The DFT code's cutoffs are the middle of a smooth edge, and its single points have its search for lower electronic states. The slab's runs have no spin, and that with the adsorbate was tested for a magnetic state.", "slab": "The slab was cut from the bulk crystal, with 4 atomic layers. The lowest 2 are held at the bulk's places. Its pattern was then repeated in a wider cell. Its cell has 108 Cu, and one adsorbate on one side, which is 0.67 per nm².", "search": "The learned potential PET-MAD with D3 and another learned potential proposed poses from 240 starts and 48 further moves. DFT took a few steps in 10 trials, and went on to relax 3. The search was for the whole molecule, and didn't look for its reactions, whose products may lie much lower. Starts were put in contact, so a barrier may lie between the gas and a structure here.", "known_errors": "Against 16 measured energies of NH₃ and small organic molecules on Cu, Ag, Au and Pt, r²SCAN+rVV10 failed our check. It missed them by 0.22 eV on average (31% of their mean), always binding too strongly, and changes between like cases by 0.22 eV (42%). The other methods' errors in the energies were 11% in rev-vdW-DF2, 34% in vdW-DF2 and 55% in RPBE (4 cases). None of those adsorbates had Ti. Against the RPA on its own structures, on Cu, Ru, Mo and TiN, r²SCAN+rVV10 bound molecules more strongly by 0.42 eV on average (44%, in 38 cases), and atoms and radicals by 0.45 eV (12%, in 17). rev-vdW-DF2 did so by 21% and 13%. In 70 random cases, two searches that were at least as thorough as this one differed by over 0.05 eV in five (by up to 1.2 eV, or about 50%), and in a sixth only one of them found a minimum with the molecule whole. So a lower structure is missed in a few per cent or more. In 25 cases, 1.3 to 2 times the area moved the energy by 0.02 eV on average (1%), and 0.19 at most. On ten metallic faces two more held layers moved CO's and O's energies by 0.06 eV on average (2%), and by 0.13 at most.", "adsorption_energy_eV": {"r²SCAN+rVV10": -1.64, "rev-vdW-DF2": -1.13, "vdW-DF2": -0.73}, "agreement": "The 3 functionals agree on the sign. They span 0.91 eV, or 55% of r²SCAN+rVV10's value.", "log10_of_the_desorption_rate_per_s": {"about": "Only an estimate, which takes the binding energy for the barrier. Its prefactor of 1e16 per second is assumed, and could be off by two or three powers of ten. Each 0.1 eV of error in the energy is about another, and r²SCAN+rVV10 mostly binds too strongly, so the true rate is probably higher, and may lie outside the range. A reaction may come first.", "150 °C": {"r²SCAN+rVV10": -4, "range_over_the_functionals": [-4, 7]}, "300 °C": {"r²SCAN+rVV10": 2, "range_over_the_functionals": [2, 10]}}, "in_r²SCAN+rVV10": {"geometry": {"about": "A bond here is a distance within 0.4 Å of the sum of two covalent radii, or 0.3 Å with H.", "binding": "2 of its N are each bonded to 1 Cu of the surface; its Ti is bonded to 1 Cu of the surface.", "bonds_to_the_surface": {"adsorbate N (which had bonds to 2 C and 1 Ti) to surface Cu": {"ang": [2.12, 2.14], "bond_index_ICOBI": [0.19, 0.18]}, "adsorbate Ti (which had bonds to 4 N) to surface Cu": {"ang": [3.09], "bond_index_ICOBI": [0.08]}}, "height_of_its_lowest_N_over_the_outermost_Cu_ang": 2.37, "its_most_changed_bonds_free_and_adsorbed_ang": {"Ti–N": [[1.913, 2.021], [1.913, 2.011], [1.913, 1.937], [1.913, 1.91]], "C–N": [[1.442, 1.467], [1.442, 1.465], [1.447, 1.469], [1.447, 1.467]], "C–H": [[1.1, 1.089], [1.1, 1.09], [1.094, 1.087], [1.09, 1.097]]}, "largest_move_in_the_slab_but_for_H_ang": {"Cu": 0.3}, "shortest_distance_to_its_periodic_images_ang": 6.29}, "parts_of_the_energy_eV": {"straining_the_slab": 0.37, "straining_the_adsorbate": 1.09, "between_its_periodic_images_without_the_slab": -0.01, "joining_the_two_in_those_shapes": -3.09}, "rVV10's_term_within_the_whole_eV": -1.11, "bader_charges_e": {"net_on_the_adsorbate's_atoms": 0.08, "at_its_closest_bonds_before_and_after": {"adsorbate N (which had bonds to 2 C and 1 Ti)": [-1.22, -1.18], "adsorbate Ti (which had bonds to 4 N)": [2.07, 2.02], "surface Cu": [-0.03, 0.12]}}, "dipole_of_the_free_adsorbate_debye": 0.01, "work_function_clean_and_covered_eV": [4.94, 3.46], "d_band_centre_of_the_clean_site_from_the_fermi_level_eV": {"Cu": -2.6}, "structure": {"about": "In Å, from the slab's nearest atom, with z along the outward normal.", "cell_ang": [[13.081, 0.0, 0.0], [-6.541, 11.329, 0.0], [0.0, 0.0, 30.0]], "adsorbate": ["Ti -0.71 1.36 2.56", "C 1.62 -0.29 2.57", "N 0.24 -0.35 2.08", "C -0.31 -1.64 2.52", "H 2.19 -1.15 2.19", "H 2.13 0.60 2.21", "H 1.64 -0.32 3.67", "H -1.35 -1.76 2.23", "H -0.20 -1.76 3.60", "H 0.25 -2.46 2.04", "C -0.17 1.94 5.49", "N -0.80 1.11 4.48", "C -1.49 0.02 5.15", "H 0.52 1.34 6.11", "H 0.39 2.75 5.05", "H -0.92 2.37 6.18", "H -1.95 -0.67 4.44", "H -2.28 0.40 5.81", "H -0.80 -0.56 5.77", "C 1.70 3.27 2.68", "N 0.27 3.00 2.61", "C -0.46 4.19 3.02", "H 2.29 2.46 2.25", "H 2.02 3.43 3.72", "H 1.94 4.18 2.11", "H -1.49 3.96 3.27", "H 0.01 4.64 3.91", "H -0.46 4.95 2.22", "C -3.47 0.26 2.54", "N -2.67 1.41 2.09", "C -3.42 2.61 2.48", "H -2.97 -0.68 2.34", "H -3.70 0.34 3.61", "H -4.43 0.24 1.99", "H -2.99 3.51 2.05", "H -4.46 2.55 2.11", "H -3.46 2.70 3.58"], "nearest_atoms_of_the_slab": ["Cu 0.00 0.00 0.00", "Cu -2.26 1.31 -0.01", "Cu -4.44 0.02 -0.34", "Cu -0.03 -2.53 -0.34", "Cu -4.45 2.56 -0.35", "Cu 2.15 3.82 -0.33", "Cu -2.22 3.84 -0.34", "Cu 2.17 -1.26 -0.34", "Cu -0.04 5.09 -0.32", "Cu 2.16 1.30 -0.34", "Cu -2.23 -1.25 -0.34", "Cu -0.03 2.57 -0.20", "Cu -4.41 5.07 -0.31", "Cu 2.14 6.33 -0.29", "Cu 4.33 2.55 -0.30", "Cu 2.15 -3.76 -0.30", "Cu -6.60 1.29 -0.30", "Cu -2.23 -3.76 -0.31", "Cu -2.22 6.33 -0.29", "Cu 4.33 0.03 -0.31", "Cu -6.59 3.81 -0.30", "Cu -0.04 -5.02 -0.30", "Cu -6.59 -1.24 -0.30", "Cu 4.32 5.07 -0.30", "Cu -4.41 -2.50 -0.30", "Cu 4.33 -2.50 -0.29", "Cu -0.04 7.58 -0.29"]}}, "as_the_other_functionals_relaxed_it": {"rev-vdW-DF2": {"lattice_longer_by_percent": 1.3, "bond_from_its_N_to_Cu_ang": 2.15}, "vdW-DF2": {"lattice_longer_by_percent": 5.4, "binding": "No atom of it is within bonding distance of the surface, and it has no ordinary hydrogen bond.", "distance_from_its_H_to_Cu_ang": 2.57}}, "orbital_levels_from_the_vacuum_eV": {"about": "An empty level within 1.2 eV of the vacuum is left out.", "r²SCAN+rVV10": {"free_adsorbate": {"highest_filled": -4.76, "lowest_empty": -1.29}}}, "runs_below": "They are those on the slab with its adsorbate, and any that ran out of memory. The references' had like inputs, and are left out with their warnings. The first steps were stopped after six on purpose, which the DFT code can call a failure.", "run_times": ["run in the DFT code that needed more memory, 8 runs: 79 to 368 s each on 8 vCPUs (AMD EPYC).", "relaxations with a learned potential, and not DFT (145 atoms): 37 s on one shared H100.", "search for poses with the learned potential PET-MAD-S 1.6.0 and D3 (145 atoms): 2,097 s on 16 vCPUs (AMD EPYC).", "r²SCAN+rVV10 first steps from several poses in the DFT code, 3 runs (145 atoms): 926 to 2,359 s each on 16 vCPUs (AMD EPYC).", "r²SCAN+rVV10 relaxation, 3 runs (145 atoms): 971 to 1,687 s each on 16 vCPUs (AMD EPYC).", "r²SCAN+rVV10 single point (145 atoms): 2,000 s on 32 vCPUs (AMD EPYC).", "rev-vdW-DF2 relaxation (145 atoms): 1,468 s on 8 vCPUs (AMD EPYC).", "rev-vdW-DF2 single point (145 atoms): 115 s on 32 vCPUs (Intel Xeon).", "vdW-DF2 relaxation (145 atoms): 1,497 s on 16 vCPUs (Intel Xeon).", "vdW-DF2 single point (145 atoms): 145 s on 32 vCPUs (AMD EPYC)."]}